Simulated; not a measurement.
{"defect": "C in place of N", "passivant": "H", "place": "4.1 Å into the GaN from interface 1, the Ga face, (0001), of GaN under Al₂SiO₅", "stack": "Al₂SiO₅ on GaN(0001)", "series": ["H beside an impurity on one N site of GaN (at N98) in a stack of Al₂SiO₅ on GaN(0001), by the impurity"], "model": "The clean cell has 275 atoms and is 11.5 × 11.5 Å in the plane. It repeats 13 Å of GaN and 11 Å of amorphous Al₂SiO₅, with no vacuum. The cell is a periodic stack of 13 Å of GaN(0001), at its own r²SCAN lattice in the plane, and 11 Å of amorphous Al₂SiO₅, of about 2.8 g/cm³. The channel's two faces have 14 Ga–O, 7 N–Al, 5 N–Si, 3 N–H and 1 Ga–H bonds. The film has just enough oxygen to close every shell. The learned potentials NEP89 and PET-MAD melted the film and cooled it over about 110 ps, with restraints that kept the faces' chosen bonds, the layers and a small dipole, and kept it from crystallising. It was chosen from several such quenches for a clean gap and a weak field in the channel, in r²SCAN. r²SCAN made and undid 12 defects in it, to let it settle, and relaxed its atoms and its period. A real interface has many local structures, and this is only one model.", "method": "Plane-wave PAW DFT in our DFT code, with waves that fade out about a cutoff of 510 eV and end at 561, the one k-point (¼, ¼, ¼) and 0.01 eV of Gaussian smearing. The meta-GGA r²SCAN and the screened hybrid HSE06 each relaxed all the atoms, at a fixed lattice. The learned potential PET-MAD, which knows no charge, relaxed 52 starts of the bare defect and 88 with the passivant, and proposed their forms. Rough neutral single points, and then the relaxed states' orbitals, suggested which charges could be stable with the Fermi level between about -0.2 and 3.5 eV on HSE06's scale below. No charge past ±4 was tried, nor past ±2 in a cell that differs from the clean one only by an O atom or an added H. r²SCAN relaxed the likeliest forms, and any that were built by rule, with the charge +4, +3, +2, +1, 0 or −1 when bare and +4, +3, +2, +1 or 0 with the passivant. In each charge that the bare defect or the passivated one held, it also relaxed any new form among the lowest two that another learned potential found from those forms and 32 or more distortions. For the bare and the passivated defect that search had two rounds, whose starts and forms are counted together, repeats included. The second had more and other distortions, and handed up to twice as many forms to r²SCAN. HSE06 relaxed the lowest of them, and further starts. Each charge's lowest state was then solved again with a free spin and a search for lower electronic states. A charge counts only if it stays at the defect, and its periodic images are removed by this study's own solution of Komsa and Pasquarello's model for layered dielectrics. The single points are only of the charges that HSE06 holds. So small a cell can't show a shallow level. A layer's band edges are calculated apart, in the same functional on a k-mesh, and lined up by the potential at its inner atoms. They are the bulk material's, and lack a thin layer's confinement, though a monolayer's are those of the lone sheet. A crystal's have r²SCAN's shift from spin–orbit coupling, which nothing else has, and a glass's lie in the tails of its bands. No energy has vibrations or temperature.", "known_errors": "Against 10 measured activation energies of H₂'s reaction with dangling bonds and of the H's loss, with zero-point terms, HSE06 was 0.35 eV off on average (16% of their size). That missed our marks, but beat predicting no change between like cases. The others' mean misses were: HISS 0.36 eV (17%), r²SCAN 0.39 eV (18%). At the Si and Ge of a channel, its barriers counted from H₂ in the gas were on average 0.33 eV too low (21%), and its energies to free an H atom 0.48 eV too high (18%). Some of the measured barriers count from H₂ dissolved in the oxide, which could move that first error by 0.1 eV (6%) either way. Those are all in Si, SiGe, SiC or SiO₂, and no other material's, passivant's or step's energy was checked. r²SCAN's anharmonic X–H stretches were on average 2.6% from 12 measured ones, some of them on free surfaces. That failed our check, as it did no better between like cases than predicting no change. Against 10 measured levels of dangling bonds at Si and SiC under SiO₂, HSE06 was 0.58 eV off on average (28% of the gap). That failed our check, as it did no better between like cases than predicting no change. On Si its +1/0 levels were on average 0.31 eV too low (28%), and its 0/−1 levels 0.13 eV too high (12%). On SiC those of a C adatom over a second-layer C, which may not be the measured centre, were 2.01 eV too high (62%). On the hollow site, which was tried afterwards, its +1/0 level was 0.43 eV too low (13%), and its 0/−1 level 0.92 eV too high (28%). Against 46 measured levels of main-group defects in bulk crystals, placed in the middle of such stacks' channels, HSE06 gave a value for 43, and was 0.13 eV off on average (7% of the gap). That missed our marks, but beat predicting no change between like cases. Against 24 measured levels of transition metals placed likewise, HSE06 was 0.18 eV off on average (13% of the gap). That passed our check. Against 9 measured levels in insulators, which are less surely assigned, HSE06 gave a value for 7, and was 0.54 eV off on average (8% of the insulator's calculated gap), mostly too low. That missed our marks, but beat predicting no change between like cases. Against 36 measured valence offsets at insulators, HSE06 was 0.73 eV off on average (36% of their size), mostly too low. That missed our marks, but beat predicting no change between like cases. HSE06's isotropic hyperfine couplings were a median of 22% from 9 measured ones. That missed our marks, but beat predicting no change between like cases. A 4×4 k-mesh moved r²SCAN's formation energies of seven defects by up to 0.03 eV (about 1%) in a stack on Si that is 12 Å wide, and a Si vacancy's by 0.18 eV (about 5%) in one of 11 Å. The search for forms had one round unless the method says two, and it can miss a lower one, above all in a glass. After one round, a harder search put some charge over 0.1 eV lower in r²SCAN in 18 of 70 random defects, by 0.55 eV on average (19% of those formation energies) and up to 1.3. After two, a third round did so in 8 of 50 others, by 0.47 eV on average (23% of those formation energies) and up to 1.0. A state with fewer than two unpaired electrons had our DFT code's light search for lower electronic states, and its standard one lowered none of 180 such states. In 139 defects, VASP's r²SCAN levels on the same structures differed by 0.02 eV on average (0.8% of the first layer's HSE06 gap). In 73 cases drawn at random, a wider search from another seed found a passivated form over 0.1 eV lower in r²SCAN for 21, by up to 3.44 eV (74% of its binding energy). In 69 cases, VASP's r²SCAN binding energy on the same structures differed by 0.03 eV on average (0.5%).", "notes": ["In HSE06's charge +1 the passivant isn't bonded to C276, as it is in the rest. A level between the two sorts moves the passivant, which may have a barrier.", "The lone interstitial: In HSE06's charge +1 it brings the new bonds Ga55–H276 and N70–H276. In HSE06's charge −1 it brings the new bonds Ga46–H276, Ga55–H276 and Ga60–H276.", "With the passivant: At a level outside the gap of GaN, one of the two charges would in time give its carrier to those bands. It stays at the defect here, since this thin cell's gap is wider or its own atoms hold it."], "conventions": "Edges, levels and orbitals count from each functional's own valence edge of GaN, where that layer comes nearest to the bare defect, though a lone interstitial inside that layer counts from the edge at its own place. A built-in field makes that edge vary with depth, which moves any energy that changes the charge. A binding energy is what it takes to remove the passivant, and a reaction energy is negative where passivation gives energy off. An energy at an edge or at mid-gap has the Fermi level there in GaN, and each defect in its lowest held charge. Atoms keep their numbers in the clean stack, added ones follow those, and z runs across the layers. Each near atom is at its periodic image nearest the defect, so a bond may cross the cell's edge. An IAO charge is an atom's charge in our DFT code's intrinsic atomic orbitals.", "band_edges_eV": {"HSE06": {"GaN": {"valence": 0.0, "conduction": 3.21}, "amorphous Al₂SiO₅": {"valence": -0.78, "conduction": 4.93}}, "HISS": {"GaN": {"valence": 0.0, "conduction": 4.06}, "amorphous Al₂SiO₅": {"valence": -1.03, "conduction": 5.73}}, "TASK": {"GaN": {"valence": 0.0, "conduction": 3.11}, "amorphous Al₂SiO₅": {"valence": -0.62, "conduction": 5.9}}, "r²SCAN": {"GaN": {"valence": 0.0, "conduction": 2.36}, "amorphous Al₂SiO₅": {"valence": -0.52, "conduction": 4.1}}, "G₀W₀ from HSE06, in the bulk crystal, on HSE06's scale, with no like correction to the defect's levels": {"known_error": "G₀W₀'s edges aren't shown to be better than the hybrids'. It has no vertex terms or vibrations, its gap of Si is 1.41 eV, or 26% over the 1.12 measured at room temperature, and a start from r²SCAN made seven crystals' gaps 6 to 15% narrower.", "GaN": {"valence": -0.8, "conduction": 3.11}}}, "binding_energy_eV": {"against a free H atom": {"with both in charge +1": {"HSE06": 3.04, "HISS": 3.19, "r²SCAN": 2.83}, "with both in charge 0": {"HSE06": 3.4, "HISS": 3.47, "r²SCAN": 3.24}, "at the valence edge": {"HSE06": 3.27, "HISS": 3.19, "r²SCAN": 3.24}, "at mid-gap": {"HSE06": 2.6, "HISS": 2.59, "r²SCAN": 2.48}, "at the conduction edge": {"HSE06": 0.99, "HISS": 0.56, "r²SCAN": 1.3}}, "against interstitial H, as found at one place 5.1 Å into the GaN": {"at the valence edge, where HSE06 gives that the charge +1": {"HSE06": 0.37, "r²SCAN": 0.84}, "at mid-gap, where HSE06 gives that the charge +1": {"HSE06": 1.3, "r²SCAN": 1.27}, "at the conduction edge, where HSE06 gives that the charge −1": {"HSE06": 0.42, "r²SCAN": 0.88}}}, "reaction_energy_at_mid-gap_eV": {"exchanging atoms with H₂ molecules": {"HSE06": -0.33, "HISS": -0.33, "r²SCAN": -0.15}}, "effect on the gap of GaN": {"bare, it has a deep level in the gap; with the passivant, it is neutral across the gap": ["HSE06", "TASK", "r²SCAN"], "bare, it has a deep level in the gap; with the passivant, it has a deep level in the gap": ["HISS"]}, "lowest_held_charges_as_the_Fermi_level_rises_through_that_gap": {"bare": {"HSE06": ["+1", "0", "−1"], "HISS": ["+1", "0", "−1"], "TASK": ["0", "−1"], "r²SCAN": ["0", "−1"]}, "passivated": {"HSE06": ["0"], "HISS": ["+1", "0"], "TASK": ["0"], "r²SCAN": ["0"]}}, "charge_transition_levels_eV": {"bare": {"+1/0": {"HSE06": 0.13, "HISS": 0.4, "TASK": -0.15, "r²SCAN": -0.15}, "0/−1": {"HSE06": 0.8, "HISS": 1.15, "TASK": 0.44, "r²SCAN": 0.43}}, "passivated": {"+1/0": {"HSE06": -0.23, "HISS": 0.12, "TASK": -0.64, "r²SCAN": -0.56}}}, "agreement_of_the_functionals": {"spread_of_the_binding_energy_at_mid-gap": "0.12 eV, or 5% of HSE06's binding energy", "all_give_the_reaction_with_the_elements_one_sign": true}, "bare_at_mid-gap_in_HSE06": [{"charge": "−1", "net_spin_moment_mu_B": 0, "atoms": [{"atom": "C276", "bonds_angstrom": {"Ga107": 1.92, "Ga110": 1.927, "Ga114": 1.931, "Ga83": 1.944}, "bond_angles_degrees": [108.6, 108.8, 109.1, 109.6, 110.1, 110.6], "iao_charge": -0.96}], "new_bonds_angstrom": {"Ga83–C276": 1.94, "Ga107–C276": 1.92, "Ga110–C276": 1.93, "Ga114–C276": 1.93}, "largest_move_of_a_host_atom_angstrom": {"within 5 Å": 0.04, "beyond": 0.04}, "localised_orbitals": [{"eV": 0.33, "spin": "both", "filling": 1.0, "share_on_the_near_atoms": 0.79, "largest_shares": {"C276": 0.31, "Ga83": 0.08, "N62": 0.06, "N125": 0.06}}, {"eV": 0.48, "spin": "both", "filling": 1.0, "share_on_the_near_atoms": 0.81, "largest_shares": {"C276": 0.32, "Ga107": 0.08, "N94": 0.06, "N95": 0.06}}, {"eV": 0.57, "spin": "both", "filling": 1.0, "share_on_the_near_atoms": 0.73, "largest_shares": {"C276": 0.27, "Ga114": 0.07, "N102": 0.06, "N91": 0.05}}], "included_correction_for_periodic_images_eV": 0.11}], "passivated_in_HSE06": [{"charge": "+1", "net_spin_moment_mu_B": 1, "atoms": [{"atom": "C276", "bonds_angstrom": {"Ga110": 1.919, "Ga107": 1.991, "Ga114": 2.049, "Ga83": 2.074}, "bond_angles_degrees": [95.8, 103.3, 107.4, 110.3, 116.5, 122.8], "iao_charge": -0.75}, {"atom": "H277", "bonds_angstrom": {"N94": 1.016, "Ga110": 1.932}, "bond_angles_degrees": [136.0], "iao_charge": 0.26}, {"atom": "N94", "bonds_angstrom": {"H277": 1.016, "Ga109": 1.952, "Ga119": 1.952, "Ga79": 1.964}, "bond_angles_degrees": [90.2, 98.6, 111.5, 114.1, 114.7, 125.7], "iao_charge": -0.81, "iao_charge_in_the_clean_stack": -0.85}, {"atom": "Ga110", "bonds_angstrom": {"N125": 1.889, "N91": 1.891, "C276": 1.919, "H277": 1.932}, "bond_angles_degrees": [72.7, 94.6, 112.7, 114.2, 121.8, 123.5], "iao_charge": 0.8, "iao_charge_in_the_clean_stack": 0.85}], "new_bonds_angstrom": {"Ga83–C276": 2.07, "N94–H277": 1.02, "Ga107–C276": 1.99, "Ga110–C276": 1.92, "Ga110–H277": 1.93, "Ga114–C276": 2.05}, "broken_bonds_angstrom": {"N94–Ga110": 2.75}, "largest_move_of_a_host_atom_angstrom": {"within 5 Å": 0.57, "beyond": 0.09}, "hirshfeld_spins": {"C276": 0.44, "N129": 0.08, "Ga114": 0.07}, "hyperfine_couplings_MHz": [{"atom": "C276", "isotope": "C-13", "isotropic": 34.9, "principal_values": [-15.8, -14.9, 135.3]}, {"atom": "Ga114", "isotope": "Ga-69", "isotropic": -71.3, "principal_values": [-106.9, -106.6, -0.5]}, {"atom": "Ga83", "isotope": "Ga-69", "isotropic": -68.2, "principal_values": [-96.3, -95.0, -13.3]}, {"atom": "N129", "isotope": "N-14", "isotropic": 8.2, "principal_values": [3.3, 3.3, 17.9]}], "localised_orbitals": [{"eV": 0.67, "spin": "down", "filling": 0.0, "share_on_the_near_atoms": 0.86, "largest_shares": {"C276": 0.41, "Ga114": 0.08, "N129": 0.07, "Ga83": 0.06}}], "included_correction_for_periodic_images_eV": 0.11}, {"charge": "0", "net_spin_moment_mu_B": 0, "atoms": [{"atom": "C276", "bonds_angstrom": {"H277": 1.095, "Ga107": 1.999, "Ga114": 2.001, "Ga110": 2.016}, "bond_angles_degrees": [75.3, 80.7, 104.3, 107.0, 113.3, 171.4], "iao_charge": -0.96}, {"atom": "H277", "bonds_angstrom": {"C276": 1.095}, "iao_charge": 0.25}], "new_bonds_angstrom": {"Ga107–C276": 2.0, "Ga110–C276": 2.02, "Ga114–C276": 2.0, "C276–H277": 1.1}, "largest_move_of_a_host_atom_angstrom": {"within 5 Å": 0.13, "beyond": 0.05}, "included_correction_for_periodic_images_eV": 0.0, "near_atoms_angstrom": {"C276": [0.16, 0.47, 0.23], "H277": [-0.16, -0.47, -0.23], "Ga110": [-1.66, 0.12, 1.02], "Ga83": [0.22, 0.64, -1.83], "Ga114": [1.58, -0.74, 0.95], "Ga107": [0.61, 2.32, 0.83], "N94": [-2.01, -1.68, 0.25], "N97": [1.1, -2.49, 0.21], "N65": [-1.57, 0.09, -2.38], "N69": [1.52, -0.68, -2.42], "Ga79": [-2.01, -1.68, -1.71], "Ga109": [-0.67, -2.98, 0.86], "Ga82": [1.09, -2.46, -1.74], "N91": [-2.96, 1.34, 0.26], "N102": [3.3, -0.19, 0.2], "N129": [1.53, -0.78, 2.89], "N122": [0.62, 2.31, 2.81], "N92": [-0.71, 3.62, 0.23], "N95": [2.36, 2.87, 0.17]}}], "hydrogen's_vibrations_in_r²SCAN": {"charge": "0", "stretches_with_only_that_bond's_atoms_moving_per_cm": [{"bond": "C276–H277", "length_angstrom": 1.094, "with_H": {"harmonic": 3021, "anharmonic_fundamental": 2887}, "with_D": {"harmonic": 2218, "anharmonic_fundamental": 2146}}], "harmonic_modes_of_its_H_with_all_other_atoms_held_per_cm": [654, 851, 2908], "their_zero_point_energy_eV": {"H": 0.274, "D": 0.194}}, "higher_forms_with_the_passivant": {"charge +1": {"r²SCAN": [{"eV_higher": 0.16, "net_spin_moment_mu_B": 1, "new_bonds_angstrom": {"Ga83–C276": 1.97, "N92–H277": 1.02, "Ga107–C276": 1.9, "Ga107–H277": 1.88, "Ga110–C276": 1.96, "Ga114–C276": 2.02}, "broken_bonds_angstrom": {"N92–Ga107": 2.78}}, {"eV_higher": 0.22, "net_spin_moment_mu_B": 1, "new_bonds_angstrom": {"N65–H277": 1.02, "Ga83–C276": 1.92, "Ga83–H277": 1.84, "Ga107–C276": 1.98, "Ga110–C276": 1.97, "Ga114–C276": 2.04}, "broken_bonds_angstrom": {"N65–Ga83": 2.67}}, {"eV_higher": 0.44, "net_spin_moment_mu_B": 1, "new_bonds_angstrom": {"Ga83–C276": 1.97, "N94–H277": 1.02, "Ga107–C276": 1.95, "Ga109–H277": 1.87, "Ga110–C276": 1.95, "Ga114–C276": 2.02}, "broken_bonds_angstrom": {"N94–Ga109": 2.64}}]}, "charge 0": {"HSE06": [{"eV_higher": 0.08, "net_spin_moment_mu_B": 0, "new_bonds_angstrom": {"Ga83–C276": 2.0, "Ga107–C276": 2.02, "Ga110–C276": 2.01, "Ga114–H277": 1.94, "C276–H277": 1.1}}], "r²SCAN": [{"eV_higher": 0.04, "net_spin_moment_mu_B": 0, "new_bonds_angstrom": {"Ga107–C276": 1.98, "Ga110–C276": 2.02, "Ga114–C276": 2.02, "C276–H277": 1.1}}, {"eV_higher": 0.09, "net_spin_moment_mu_B": 0, "new_bonds_angstrom": {"Ga83–C276": 2.0, "Ga107–C276": 2.03, "Ga110–C276": 2.0, "Ga114–H277": 1.94, "C276–H277": 1.1}}, {"eV_higher": 0.45, "net_spin_moment_mu_B": 0, "new_bonds_angstrom": {"Ga83–C276": 1.96, "N102–H277": 1.02, "Ga107–C276": 1.93, "Ga110–C276": 1.97, "Ga114–C276": 1.89, "Ga114–H277": 1.89}, "broken_bonds_angstrom": {"N102–Ga114": 2.76}}, {"eV_higher": 0.59, "net_spin_moment_mu_B": 0, "new_bonds_angstrom": {"Ga83–C276": 1.99, "Ga107–C276": 1.88, "Ga110–C276": 1.93, "Ga114–C276": 1.94, "N122–H277": 1.03}, "broken_bonds_angstrom": {"Ga107–N122": 2.77}}, {"eV_higher": 0.67, "net_spin_moment_mu_B": 0, "new_bonds_angstrom": {"Ga83–C276": 1.96, "N97–H277": 1.02, "Ga107–C276": 1.96, "Ga110–C276": 1.94, "Ga114–C276": 1.89, "Ga114–H277": 1.85}, "broken_bonds_angstrom": {"N97–Ga114": 2.66}}]}}, "charges_tried_and_not_held_with_the_passivant": {"r²SCAN": {"+4": "a hole lay in the stack's own filled states, wholly or in part", "+3": "a hole lay in the stack's own filled states, wholly or in part"}}, "run_times": ["r²SCAN relaxation in our DFT code, 23 runs (275 to 276 atoms): 118 to 699 s each on 16 vCPUs (AMD EPYC, AMD EPYC 9755, AMD EPYC 9R45, Intel Xeon, Intel Xeon 6975P-C, Intel Xeon Platinum 8259CL, Intel Xeon Platinum 8488C).", "search of the defect's forms with the learned potential PET-MAD, 6 runs (275 to 276 atoms): 147 to 590 s each on 16 vCPUs (AMD EPYC, Intel Xeon).", "r²SCAN single point with a search for lower states in our DFT code, 4 runs (275 to 276 atoms): 134 to 698 s each on 16 vCPUs (AMD EPYC, AMD EPYC 9755, Intel Xeon).", "r²SCAN rough single points on the proposed forms in our DFT code, 19 runs (275 to 276 atoms): 46 to 385 s each on 16 vCPUs (AMD EPYC, AMD EPYC 9755, Intel Xeon, Intel Xeon 6975P-C, Intel Xeon Platinum 8259CL, Intel Xeon Platinum 8488C).", "r²SCAN relaxation in our DFT code, 70 runs (275 to 276 atoms): 12 to 51 s each on one H100.", "relaxations with a learned potential, and not DFT, 17 runs (275 to 276 atoms): 7 to 17 s each on one shared H100.", "r²SCAN single point with a search for lower states in our DFT code, 5 runs (275 to 276 atoms): 13 to 28 s each on one H100.", "HSE06 relaxation in our DFT code, 4 runs (275 to 276 atoms): 321 to 426 s each on 16 vCPUs (AMD EPYC).", "HSE06 single point with a search for lower states in our DFT code (275 atoms): 43 s on one H200.", "HSE06 relaxation in our DFT code, 9 runs (275 to 276 atoms): 15 to 80 s each on one H100.", "HSE06 single point with a search for lower states in our DFT code, 5 runs (275 to 276 atoms): 39 to 210 s each on one H100.", "HISS single point with a search for lower states in our DFT code, 6 runs (275 to 276 atoms): 61 to 133 s each on one H100.", "TASK single point with a search for lower states in our DFT code, 5 runs (275 to 276 atoms): 15 to 33 s each on one H100.", "TASK single point with a search for lower states in our DFT code (275 atoms): 131 s on 16 vCPUs (AMD EPYC).", "r²SCAN displacements of hydrogen in our DFT code (276 atoms): 842 s on 16 vCPUs (AMD EPYC 9755).", "HSE06 relaxation in our DFT code (276 atoms): 739 s on 32 vCPUs (Intel Xeon).", "HSE06 single point with a search for lower states in our DFT code, 3 runs (276 atoms): 1,349 to 2,276 s each on 32 vCPUs (Intel Xeon)."]}